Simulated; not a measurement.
{"formula": "V2Rh5Ir", "space_group": "Amm2", "property": "Bader charges", "method": {"name": "r²SCAN, with Bader's analysis of the density", "program": "our DFT code", "known_error": "In our tests on over 100 crystals, our DFT code's and VASP's mean charges of an element differed by 0.01 e in the median, and by about 0.3 e at most, in perchlorates, where our DFT code's match a calculation with all the electrons."}, "notes": ["A Bader charge is not an oxidation state: in a salt it's usually smaller, and in an alloy it also counts how the atoms share the space.", "Our own script averages the atoms' charges, and gives any maximum of the density on a bond between two like atoms of a non-metal or metalloid to those atoms.", "Electrons between the atoms, as in an electride, count as an atom's unless the density has a maximum there.", "The values leave out spin–orbit coupling."], "structure": {"cell": {"a": 4.289, "b": 5.375, "c": 9.349}, "sites": [["V", "2a", 0, 0, 0], ["V", "2b", 0.5, 0, 0.3357], ["Rh", "2a", 0, 0, 0.5], ["Rh", "4d", 0, 0.2482, 0.2511], ["Rh", "4e", 0.5, 0.2493, 0.0844], ["Ir", "2b", 0.5, 0, 0.8355]], "relaxed_in": "r²SCAN", "starting_structure": "a calculated one from the Open Quantum Materials Database"}, "values": {"mean_charges_e": {"V": 1.3, "Rh": -0.39, "Ir": -0.68}, "mean_basin_volumes_Å3": {"V": 8.9, "Rh": 14.7, "Ir": 16.6}}, "ground_state": {"method": "r²SCAN", "program": "our DFT code", "energy_above_hull_meV_per_atom": 0, "magnetic_order": "none"}, "run_times": {"this_property": ["Our DFT code, r²SCAN single point with Bader charges (8 atoms, 864 k-points): 60 s on 4 vCPUs (AMD EPYC)."]}}